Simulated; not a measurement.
{"formula": "Na3YBi2Te6", "space_group": "C2/m", "property": "electric field gradients and quadrupole couplings", "method": {"name": "r²SCAN+rVV10", "program": "dft", "known_error": "In our tests on 74 crystals, 83 quadrupole couplings of various elements lay typically 10% from the measured ones, and within 25% four times in five, though small ones can be far off."}, "notes": ["The gradients are for atoms at rest. Vzz is the tensor's principal value of largest size. A coupling is the size of eQVzz/h, for the isotope's tabulated quadrupole moment Q (Stone, IAEA, INDC(NDS)-0833, 2021, and for Bi arXiv:2503.19488). A site's number counts its element's sites in the structure's order. The gradients are calculated with harder PAW data than usual, which can change the gradients at elements other than Bi by about a tenth.", "Spin–orbit coupling is left out, which can move the gradients at and beside Bi and Te. In our tests it moved some heavy elements' by next to nothing, and Bi's in Bi₂Se₃ by over half.", "The remaining notes are on the crystal's structure and ground state.", "Without spin–orbit coupling, the gap in r²SCAN+rVV10 of a compound of Pb, Bi or Po can be far wider than the real one, as it is in PbTe and Bi₂Te₃.", "With spin–orbit coupling a gap in r²SCAN+rVV10 is usually too narrow, so it needn't be nearer the real one than the gap without."], "values": {"sites": {"Na1": {"Vzz_1e21_V_per_m2": -0.102, "asymmetry": 0.42, "isotope": "23Na", "quadrupole_coupling_size_MHz": 0.257, "highest_NQR_line_MHz": 0.132}, "Na2": {"Vzz_1e21_V_per_m2": -0.081, "asymmetry": 0.45, "isotope": "23Na", "quadrupole_coupling_size_MHz": 0.205, "highest_NQR_line_MHz": 0.106}, "Y": {"Vzz_1e21_V_per_m2": 0.42, "asymmetry": 0.7}, "Bi": {"Vzz_1e21_V_per_m2": -1.79, "asymmetry": 0.1, "Vzz_axis": "at 55° to its shortest bond (to Te)", "isotope": "209Bi", "quadrupole_coupling_size_MHz": 18.2, "highest_NQR_line_MHz": 3.04}, "Te1": {"Vzz_1e21_V_per_m2": -20.8, "asymmetry": 0.07}, "Te2": {"Vzz_1e21_V_per_m2": -20.5, "asymmetry": 0.02}}}, "structure": {"cell": {"a": 7.706, "b": 13.35, "c": 7.884, "beta": 108.99}, "sites": [["Na", "2a", 0, 0, 0], ["Na", "4g", 0, 0.3279, 0], ["Y", "2d", 0, 0.5, 0.5], ["Bi", "4h", 0, 0.1659, 0.5], ["Te", "4i", 0.2504, 0, 0.7399], ["Te", "8j", 0.2436, 0.3352, 0.7374]], "relaxed_in": "r²SCAN+rVV10", "starting_structure": "a calculated one from the Alexandria database"}, "ground_state": {"method": "r²SCAN+rVV10", "program": "dft", "energy_above_hull_meV_per_atom": 5, "magnetic_order": "none"}, "notes_on_the_results": {"notes": ["By Löwdin's projections, Bi's p orbital along the axis of Vzz holds 0.83 electrons, and the two across it 0.82 each on average. These counts move charge from anions to cations, so they compare only between sites with like neighbours, and to about 0.03 electron. In our tests an imbalance of under 0.2 electron followed the gradient poorly."]}, "run_times": {"this_property": ["r²SCAN+rVV10 single point with electric field gradients (12 atoms, 108 k-points, 800 eV cutoff): 38 s on 16 vCPUs (Intel Xeon).", "r²SCAN+rVV10 single point (12 atoms, 108 k-points): 18 s on 16 vCPUs (Intel Xeon).", "Together these used 15 vCPU-minutes."]}}